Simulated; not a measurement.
{"formula": "Ag3PtF7", "space_group": "Cm", "property": "piezoelectric response", "method": {"name": "r²SCAN, from the Berry phases and stresses of strained cells, the Born charges and the vibrations at Γ, at 0 K", "program": "dft", "known_error": "In our tests of r²SCAN on three crystals like wurtzite, d₃₃ was 2 to 20% from the measured one, and a soft crystal's coefficients, or those whose electrons' and atoms' parts largely cancel, can be much further off."}, "notes": ["The coefficients are the independent ones of one domain, in Voigt's notation, with x along a and y in the plane of a and b. e is for a held strain, and d for a free crystal. Both change sign in the inverted crystal.", "The values leave out spin–orbit coupling.", "The remaining notes are on the crystal's structure and ground state.", "r²SCAN puts Cu's and Ag's filled d levels too high, so such a compound's gap is typically 1 to 2 eV too narrow, and can close."], "caution": "Some of these results are doubtful; see the notes after them.", "structure": {"cell": {"a": 8.013, "b": 7.73, "c": 5.826, "beta": 118.15}, "sites": [["Ag", "2a", 0, 0, 0], ["Ag", "4b", 0.0078, 0.2309, 0.4014], ["Pt", "2a", 0.5022, 0, 0.9139], ["F", "2a", -0.0004, 0, 0.6179], ["F", "2a", 0.3703, 0, 0.1242], ["F", "2a", 0.6438, 0, 0.7187], ["F", "4b", 0.1605, 0.3144, 0.1427], ["F", "4b", 0.347, 0.1829, 0.6854]], "relaxed_in": "r²SCAN", "starting_structure": "a calculated one from the Alexandria database"}, "values": {"largest_longitudinal_e_C_per_m2": 0.46, "largest_longitudinal_d_pC_per_N": null, "largest_shear_d_pC_per_N": null, "size_of_hydrostatic_d_pC_per_N": 5.5, "largest_longitudinal_g_mV_m_per_N": 324, "largest_thickness_coupling_k2_percent": 4.9, "largest_shear_thickness_coupling_k2_percent": null, "largest_clamped_film_e31f_C_per_m2": 0.99, "largest_harvesting_figure_GPa": 11.8, "e_C_per_m2": {"e11": -0.19, "e12": 0.28, "e13": 0.21, "e15": -0.08, "e24": 0.65, "e26": -0.28, "e31": -0.24, "e32": 0.03, "e33": -0.32, "e35": 0.12}, "d_pC_per_N": null, "elastic_constants_GPa": {"C11": 55.7, "C12": 42.3, "C13": 41.3, "C22": 60.8, "C23": 44.9, "C33": 64.5, "C44": 11.1, "C55": 17.2, "C66": 12.9, "C15": 10.3, "C25": -5.3, "C35": -1.2, "C46": -3.6}}, "ground_state": {"method": "r²SCAN", "program": "dft", "energy_above_hull_meV_per_atom": 22, "magnetic_order": "none"}, "notes_on_the_results": {"notes": ["The longitudinal e is largest in size along (x, y, z) = (−0.05, 0.86, 0.51), at +0.46 C/m². Of that, −0.08 comes from the electrons with the atoms held, and +0.54 from the atoms' shifts, to which the vibration at 35 cm⁻¹ (49% Ag and 48% F, by kinetic energy) gives +0.38.", "A plate's most nearly longitudinal thickness vibration has a coupling k² of up to 4.9%, with the plate's normal along c, which is (x, y, z) = (−0.47, 0.00, 0.88). Along it, the static permittivity with the cell held is 6.7, and the stiffness against stretching is 66 GPa. A shear thickness vibration's k² is too unsure to count as a result, since a small error in the forces would change it by more than a quarter.", "In a film that its substrate holds in the plane, the transverse coefficient e₃₁,f, which is the charge on its faces for a stretch in the plane, is up to 0.99 C/m² in size, with the film's normal along (x, y, z) = (−0.27, 0.80, 0.54). With that normal, e₃₁,f is −0.99 C/m² for a stretch along (x, y, z) = (−0.31, −0.60, 0.73), against −0.25 for one across that. Of the −0.99, +0.08 comes from the electrons with the atoms held, and −1.07 from the atoms' shifts, to which the vibration at 35 cm⁻¹ (49% Ag and 48% F, by kinetic energy) gives −0.64. The harvesting figure e₃₁,f²/ε is up to 11.8 GPa, with the normal along (x, y, z) = (−0.30, 0.78, 0.55), where the film's relative permittivity is 9.4.", "The strain coefficients d are too unsure to count one by one, since together they would change by more than a quarter with C₁₁, C₂₂, … C₆₆ each 1 GPa stiffer and the vibrations stiffer by their likely error. Most of that change comes from the vibrations, the lowest of which is at 35 cm⁻¹. So stiffened, the largest longitudinal d would be 22.0 pC/N and the largest shear coefficient would be 49.4 pC/N. A plate's largest voltage coefficient g is less sensitive, and is 324 mV m/N in size, with the field along (x, y, z) = (−1.00, 0.00, 0.04). The hydrostatic coefficient, which is the polarisation that an equal pressure on all sides gives, is less sensitive, and is 5.5 pC/N in size.", "Those oversensitive figures came out as follows: the shear k² 25.4%, the largest longitudinal d 31.3 pC/N and the largest shear coefficient 68.3 pC/N.", "The remaining notes are on the crystal's structure and ground state.", "The crystal's relaxation moved far from the starting structure."]}, "run_times": {"this_property": ["r²SCAN DFPT Γ-point phonons, permittivity and Born charges with their ground state (11 atoms, 100 k-points, further k-points of its own for the field's response): 60 s on 16 vCPUs (AMD EPYC).", "r²SCAN single point with Berry-phase polarisation, 5 runs (11 atoms, 6×6×6 k-mesh): 20 to 23 s each on 4 vCPUs (AMD EPYC), summing to 1.8 min.", "r²SCAN single point with Berry-phase polarisation, 4 runs (11 atoms, 6×6×6 k-mesh): 11 to 14 s each on 16 vCPUs (AMD EPYC), summing to 49 s.", "Together these used 36 vCPU-minutes."]}}